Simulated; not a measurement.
{"material": "amorphous SiO₂/largely crystalline HfO₂ with an oxide layer of 50% Pb and 50% Sr", "family": "dipole layers between amorphous silica and largely crystalline hafnia", "design": {"dopant": "Sr", "codopant": "Pb", "share": 50}, "added_cations_1e14_per_cm2": {"Pb": 3.63, "Sr": 3.63}, "method": "Learned potentials made this structure. NEP89 quenched the two films, and PET-MAD relaxed them, and then, with every mass set to 25 u, melted the middle of the stack at 5000 K, held it at 3200 K for 4.5 ps, cooled it to 1400 K in 9 ps and then to 100 K, and relaxed it. r²SCAN at 500 eV (PAW, Γ point, dipole correction) then relaxed it for up to 12 steps, towards 0.12 eV/Å. Atoms tagged 0 stayed where the potentials put them, and those tagged 2 moved as one body. The undoped stacks' and crystalline oxides' values were calculated beforehand in the DFT code, with the same PAW files. A threshold shift is the vacuum step of a blank, which is the same stack with a layer of HfO₂, less this stack's.", "check_against_measurements": "This method missed its check: for six elements, differences between mean shifts were 0.32 V off, where 0.25 was allowed and predicting no change gives 0.44. That supports a large change's direction, and not its size. The other quantities are unchecked. No measured shift was compared for Pb. Measured with Sr alone, in other stacks: the most negative of five caps of unknown dose (Kirsch et al., Applied Physics Letters, 2008), whose shifts were 0.25 to 0.6 V in size (Sivasubramani et al., VLSI Symposium 2007).", "limits": "There is no silicon channel, gate metal or fixed charge, and the layer was put at the interface by hand. The potentials have no explicit long-range electrostatics. PET-MAD's energies favour large dipoles more than r²SCAN's do, so it probably exaggerates differences between layers. The slab's free faces can set its gap. The melt's height is fixed by an assumed volume for each oxide, which the added thickness mostly repeats.", "note": "This is one small glass. Its step scatters from glass to glass by 0.6 to 1.2 V, depending on the layer, so only the mean of many is a prediction. A state's shares are as the DFT code divides it among the atoms, and another division would give other shares.", "zero_of_the_shifts": "The blank only adds HfO₂ to HfO₂, which should shift nothing, yet its vacuum step lies 0.26 ± 0.05 V from that of the stack with no layer, for an unknown cause. So the zero of these shifts is unsure by about that much, and those from the blank were mostly more negative than the measured ones.", "threshold_shift_of_all_cells_V": {"mean": -1.064, "standard_error": 0.081, "cells": 126, "mean_from_the_stack_with_no_layer": -0.791}, "r2SCAN": {"vacuum_step_hafnia_less_silica_eV": -1.088, "slab_gap_eV": 3.626, "highest_filled_state_shares": {"O": 0.95, "Si": 0.0, "Hf": 0.03, "Pb": 0.0, "Sr": 0.01}, "lowest_empty_state_shares": {"O": 0.39, "Si": 0.0, "Hf": 0.09, "Pb": 0.38, "Sr": 0.14}, "threshold_shift_V": 0.034, "largest_force_left_eV_per_angstrom": 0.202, "dopants": {"Pb": {"effective_coordination_number": 3.6, "oxygen_bond_angstrom": 2.353, "share_of_its_oxygens_on_Si": 0.19, "share_of_its_oxygens_on_Hf": 0.81}, "Sr": {"effective_coordination_number": 5.37, "oxygen_bond_angstrom": 2.495, "share_of_its_oxygens_on_Si": 0.05, "share_of_its_oxygens_on_Hf": 0.95}}, "Si_O_Si_bridges": 48, "oxygens_on_one_Si": 1, "O_O_bonds": 0}, "structure_from_the_learned_potentials": {"cell_angstrom": [10.5, 10.5, 30.0], "elements": "O Si O O O Si Si Si Si O O Si O O Si O O Si O O O Si O O O O O Si Si Si O O O O O Si O Si O Si O O O Si Si O O O Si Si O O Si O Si O O O O O O Si O O Si O O O O O O Si Hf O O Hf O Hf O Hf O O Hf O Hf O O O O O Hf Hf Hf O O Hf O O O Hf O Hf O Hf O O O O Hf Hf Hf Hf O Hf O O O Hf O O O O O Hf O Hf O O O O Hf O O O O Hf O O O O O Hf O O O O Pb O O Sr O Pb O Pb Sr O Sr O Pb Sr", "tags": "0001011010000111101011011110001101000101110000011001111010000110010101112222112111222211111122212211222211112211122221122121221111122111212222111111111111111111", "positions_angstrom": [[9.705, 2.914, 5.522], [5.353, 4.503, 6.933], [2.316, 9.972, 6.047], [6.193, 3.699, 10.818], [0.91, 6.389, 7.862], [9.103, 6.268, 12.509], [5.152, 0.015, 11.937], [0.956, 6.766, 6.263], [1.515, 7.069, 11.866], [6.154, 0.969, 8.128], [7.594, 1.298, 5.96], [10.492, 2.656, 8.672], [0.578, 3.699, 7.577], [7.575, 8.667, 10.415], [4.949, 2.707, 11.098], [1.49, 7.246, 10.254], [2.174, 10.108, 10.441], [9.18, 1.547, 6.299], [5.205, 10.099, 10.365], [6.654, 5.392, 6.553], [1.171, 3.466, 11.782], [2.226, 9.902, 12.051], [1.204, 1.643, 9.05], [8.755, 9.979, 12.493], [8.992, 5.992, 14.228], [5.543, 1.579, 12.105], [9.304, 4.554, 12.305], [7.882, 5.614, 7.559], [3.874, 9.891, 6.583], [2.011, 6.292, 9.048], [0.078, 7.019, 12.549], [6.334, 6.301, 10.148], [5.508, 2.968, 6.416], [2.404, 5.761, 12.223], [10.183, 0.298, 5.949], [0.75, 9.684, 6.512], [4.953, 0.424, 5.881], [7.742, 7.133, 9.876], [9.308, 1.839, 7.897], [2.408, 4.396, 11.343], [10.115, 0.061, 10.36], [3.743, 3.58, 11.693], [0.666, 5.363, 5.44], [6.073, 1.426, 6.563], [3.725, 6.947, 6.746], [9.153, 5.271, 6.714], [5.13, 4.514, 8.554], [2.263, 4.841, 9.77], [10.076, 3.378, 11.531], [10.303, 4.247, 6.256], [4.221, 5.457, 6.288], [9.848, 3.371, 9.947], [0.974, 0.09, 9.458], [9.581, 1.962, 12.181], [6.316, 4.765, 9.63], [3.804, 10.355, 8.147], [9.973, 9.622, 16.508], [2.442, 7.147, 5.81], [4.506, 8.368, 6.508], [0.769, 9.697, 8.145], [0.193, 8.203, 6.046], [7.614, 8.918, 12.021], [6.213, 9.514, 12.634], [7.91, 7.113, 8.209], [4.909, 0.551, 9.097], [2.27, 8.348, 12.492], [7.689, 4.542, 8.78], [4.394, 1.946, 9.775], [3.37, 6.848, 8.342], [3.668, 10.41, 12.594], [8.88, 6.413, 10.768], [9.952, 0.401, 11.937], [0.908, 6.542, 24.121], [0.899, 2.54, 22.553], [0.907, 5.065, 22.737], [4.406, 1.288, 24.134], [5.968, 4.394, 20.94], [1.099, 0.296, 16.683], [2.657, 5.391, 24.554], [9.72, 3.039, 18.358], [7.672, 9.058, 18.537], [5.652, 9.474, 16.231], [6.155, 3.951, 23.027], [6.158, 0.14, 24.56], [0.904, 1.285, 24.133], [7.904, 10.318, 22.739], [2.691, 1.697, 17.674], [3.098, 4.494, 20.704], [0.948, 9.977, 18.664], [8.625, 4.364, 19.614], [5.802, 8.324, 17.862], [2.642, 3.095, 19.226], [7.906, 6.541, 24.124], [4.402, 7.789, 22.546], [0.906, 10.32, 22.732], [9.81, 8.666, 18.276], [2.654, 2.582, 24.508], [7.901, 2.541, 22.548], [9.488, 9.265, 20.793], [7.723, 8.343, 20.447], [6.158, 7.831, 24.501], [7.905, 1.29, 24.132], [4.407, 10.316, 22.745], [2.656, 3.95, 23.032], [8.942, 6.986, 19.536], [6.076, 6.997, 19.735], [0.73, 3.125, 19.628], [4.474, 9.732, 18.778], [6.155, 9.203, 23.029], [9.655, 9.206, 23.018], [4.402, 0.284, 20.515], [2.331, 2.918, 15.919], [2.795, 9.444, 20.819], [4.406, 6.536, 24.129], [2.649, 7.834, 24.499], [9.648, 2.586, 24.51], [7.901, 7.791, 22.539], [2.659, 8.638, 18.763], [4.022, 7.399, 17.422], [9.657, 5.396, 24.551], [4.405, 5.065, 22.738], [2.497, 9.298, 16.717], [9.656, 7.836, 24.489], [4.593, 6.028, 20.803], [4.402, 2.537, 22.548], [2.654, 9.202, 23.024], [6.11, 9.504, 20.99], [0.166, 2.11, 16.884], [9.361, 4.574, 17.074], [6.693, 6.734, 16.919], [8.098, 5.758, 18.126], [9.657, 0.142, 24.549], [6.156, 5.39, 24.552], [2.863, 1.548, 20.468], [8.402, 1.797, 19.078], [6.914, 3.112, 19.669], [2.651, 0.139, 24.552], [2.529, 4.375, 17.575], [7.905, 5.068, 22.736], [0.908, 7.79, 22.535], [6.153, 2.582, 24.503], [9.654, 3.953, 23.033], [5.388, 1.787, 19.465], [0.992, 7.442, 18.459], [3.134, 6.98, 19.933], [0.88, 0.076, 12.656], [8.184, 7.965, 15.262], [1.096, 4.199, 14.977], [7.885, 7.495, 12.734], [4.815, 5.117, 16.75], [1.995, 1.108, 15.127], [3.896, 8.529, 15.269], [9.3, 7.129, 17.022], [0.942, 6.14, 20.332], [0.889, 6.088, 16.393], [4.242, 3.108, 15.653], [0.546, 0.788, 20.583], [6.558, 4.137, 18.042], [9.432, 3.764, 14.772], [5.025, 1.211, 17.038]]}, "structure_after_r2SCAN": {"cell_angstrom": [10.5, 10.5, 30.0], "elements": "O Si O O O Si Si Si Si O O Si O O Si O O Si O O O Si O O O O O Si Si Si O O O O O Si O Si O Si O O O Si Si O O O Si Si O O Si O Si O O O O O O Si O O Si O O O O O O Si Hf O O Hf O Hf O Hf O O Hf O Hf O O O O O Hf Hf Hf O O Hf O O O Hf O Hf O Hf O O O O Hf Hf Hf Hf O Hf O O O Hf O O O O O Hf O Hf O O O O Hf O O O O Hf O O O O O Hf O O O O Pb O O Sr O Pb O Pb Sr O Sr O Pb Sr", "tags": "0001011010000111101011011110001101000101110000011001111010000110010101112222112111222211111122212211222211112211122221122121221111122111212222111111111111111111", "positions_angstrom": [[9.705, 2.914, 5.522], [5.353, 4.503, 6.933], [2.316, 9.972, 6.047], [6.175, 3.702, 10.819], [0.91, 6.389, 7.862], [8.974, 6.173, 12.565], [5.215, -0.007, 11.93], [0.956, 6.766, 6.263], [1.412, 7.014, 11.889], [6.154, 0.969, 8.128], [7.594, 1.298, 5.96], [10.492, 2.656, 8.672], [0.578, 3.699, 7.577], [7.64, 8.668, 10.466], [4.93, 2.705, 11.096], [1.408, 7.187, 10.272], [2.234, 10.048, 10.376], [9.18, 1.547, 6.299], [5.28, 10.11, 10.35], [6.654, 5.392, 6.553], [1.15, 3.552, 11.816], [2.269, 9.887, 11.995], [1.204, 1.643, 9.05], [8.906, 9.978, 12.528], [8.532, 5.731, 14.184], [5.501, 1.587, 12.127], [9.149, 4.465, 12.272], [7.882, 5.614, 7.559], [3.874, 9.891, 6.583], [2.011, 6.292, 9.048], [0.03, 6.749, 12.648], [6.312, 6.315, 10.131], [5.508, 2.968, 6.416], [2.435, 5.791, 12.221], [10.183, 0.298, 5.949], [0.75, 9.684, 6.512], [4.953, 0.424, 5.881], [7.731, 7.144, 9.889], [9.308, 1.839, 7.897], [2.413, 4.424, 11.342], [10.165, 0.045, 10.373], [3.732, 3.586, 11.7], [0.666, 5.363, 5.44], [6.073, 1.426, 6.563], [3.725, 6.947, 6.746], [9.153, 5.271, 6.714], [5.13, 4.514, 8.554], [2.293, 4.842, 9.762], [10.068, 3.385, 11.548], [10.303, 4.247, 6.256], [4.221, 5.457, 6.288], [9.879, 3.379, 9.951], [1.006, 0.082, 9.454], [9.572, 1.963, 12.166], [6.314, 4.77, 9.63], [3.804, 10.355, 8.147], [8.236, 8.638, 16.49], [2.442, 7.147, 5.81], [4.506, 8.368, 6.508], [0.769, 9.697, 8.145], [0.193, 8.203, 6.046], [7.74, 8.956, 12.071], [6.343, 9.592, 12.639], [7.91, 7.113, 8.209], [4.909, 0.551, 9.097], [2.035, 8.369, 12.498], [7.689, 4.542, 8.78], [4.378, 1.936, 9.779], [3.37, 6.848, 8.342], [3.738, 10.256, 12.544], [8.799, 6.374, 10.827], [10.054, 0.433, 11.948], [-0.818, 5.538, 24.179], [-0.826, 1.536, 22.611], [-0.818, 4.061, 22.795], [2.68, 0.284, 24.192], [4.251, 3.403, 20.984], [-0.588, -0.697, 16.722], [0.932, 4.388, 24.611], [7.994, 2.043, 18.212], [5.939, 8.084, 18.602], [3.906, 8.459, 16.293], [4.43, 2.947, 23.085], [4.432, -0.864, 24.618], [-0.822, 0.281, 24.191], [6.178, 9.315, 22.797], [0.994, 0.668, 17.711], [1.314, 3.478, 20.785], [-0.829, 8.997, 18.694], [6.941, 3.368, 19.534], [4.093, 7.302, 17.912], [0.91, 2.093, 19.259], [6.181, 5.537, 24.182], [2.677, 6.785, 22.604], [-0.82, 9.316, 22.79], [8.066, 7.677, 18.34], [0.929, 1.578, 24.566], [6.175, 1.537, 22.606], [7.758, 8.251, 20.853], [5.985, 7.328, 20.503], [4.433, 6.827, 24.559], [6.18, 0.286, 24.19], [2.681, 9.312, 22.803], [0.93, 2.946, 23.09], [7.177, 5.994, 19.515], [4.298, 6.058, 19.849], [-1.02, 2.054, 19.545], [2.745, 8.737, 18.837], [4.43, 8.199, 23.087], [7.929, 8.202, 23.076], [2.705, -0.704, 20.568], [0.71, 1.876, 15.956], [1.051, 8.469, 20.873], [2.681, 5.532, 24.186], [0.924, 6.83, 24.557], [7.923, 1.582, 24.568], [6.176, 6.787, 22.597], [0.933, 7.637, 18.872], [2.294, 6.368, 17.542], [7.931, 4.392, 24.609], [2.68, 4.061, 22.796], [0.694, 8.197, 16.802], [7.931, 6.832, 24.547], [2.857, 5.029, 20.874], [2.677, 1.533, 22.606], [0.929, 8.198, 23.082], [4.4, 8.528, 21.056], [-1.485, 1.132, 16.79], [7.675, 3.611, 16.946], [4.974, 5.75, 16.982], [6.428, 4.763, 18.041], [7.932, -0.862, 24.607], [4.43, 4.386, 24.61], [1.164, 0.56, 20.5], [6.594, 0.851, 18.847], [5.207, 2.172, 19.64], [0.926, -0.865, 24.61], [0.89, 3.36, 17.605], [6.18, 4.064, 22.794], [-0.818, 6.786, 22.593], [4.427, 1.578, 24.561], [7.928, 2.949, 23.09], [3.704, 0.797, 19.544], [-0.763, 6.461, 18.576], [1.367, 5.975, 20.039], [1.055, 0.299, 12.554], [6.899, 7.26, 15.162], [-0.339, 3.302, 14.977], [7.981, 7.566, 12.834], [3.117, 4.141, 16.686], [0.384, 0.04, 15.18], [2.154, 7.493, 15.386], [7.624, 6.186, 17.001], [-0.81, 5.108, 20.405], [-0.65, 5.227, 16.438], [2.618, 2.042, 15.709], [-1.133, -0.212, 20.639], [4.803, 3.202, 18.05], [8.12, 3.35, 14.324], [3.423, 0.211, 17.118]]}, "run_times": ["melt and quench of 2 cells with the learned potential PET-MAD, 64 runs (160 atoms): 3,573 to 6,079 s each on 4 vCPUs (AMD EPYC, Intel Xeon).", "r²SCAN relaxation, 128 runs (160 atoms): 104 to 586 s each on 16 vCPUs (AMD EPYC, Intel Xeon).", "HSE06 single point, 4 runs (160 atoms): 405 to 635 s each on 16 vCPUs (AMD EPYC)."]}